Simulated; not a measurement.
{"formula": "Na2As2Se5", "space_group": "C2/m", "property": "spin–orbit splittings at the band edges", "method": {"name": "r²SCAN with spin–orbit coupling", "program": "dft", "known_error": "In our tests on 11 semiconductors with no atom heavier than tellurium, r²SCAN's split-off energies were typically 5% under the measured ones (in Carrier and Wei, arXiv:cond-mat/0403409), while its gaps are usually too narrow, and its spin splittings have had only one test against measurement (Sakano et al., arXiv:1205.3005)."}, "notes": ["The bands, and so the gap, were made self-consistent with spin–orbit coupling, with no atom moved.", "The crystal has an inversion, which with time reversal keeps every level twofold, so no band's spins are split.", "Coordinates of k are in the reciprocal axes of the conventional cell."], "caution": "The crystal's structure or ground state is in some doubt; see the notes after the results.", "values": {"r²SCAN_gap_without_the_coupling_eV": 0.38, "r²SCAN_gap_with_the_coupling_eV": 0.36, "valence_top_at": "near k = (0.96, 0.43, −0.44)", "conduction_bottom_at": "near k = (0.01, 0.42, −0.5)", "valence_spin_splitting_meV": 0, "valence_spin_splitting_coefficient_α_eV_Å": 0, "conduction_spin_splitting_meV": 0, "conduction_spin_splitting_coefficient_α_eV_Å": 0}, "structure": {"cell": {"a": 15.722, "b": 5.375, "c": 5.784, "beta": 105.99}, "sites": [["Na", "4i", 0.4027, 0, 0.1115], ["As", "4i", 0.1771, 0, 0.3701], ["Se", "2a", 0, 0, 0], ["Se", "4i", 0.1663, 0, 0.9574], ["Se", "4i", 0.3401, 0, 0.5596]], "relaxed_in": "r²SCAN+rVV10", "starting_structure": "a calculated one from the Alexandria database"}, "ground_state": {"method": "r²SCAN+rVV10", "program": "dft", "energy_above_hull_meV_per_atom": 106, "magnetic_order": "none"}, "notes_on_the_results": {"notes": ["Without the coupling, neither edge is a threefold level that lies clear of the other bands, so no split-off energy is given.", "The remaining notes are on the crystal's structure and ground state.", "In r²SCAN+rVV10, a gap as narrow as this crystal's is often half the real one, or less."]}, "run_times": {"this_property": ["r²SCAN single point, 2 runs (9 atoms): 12 s (48 k-points) and 14 s (200 k-points) on 4 vCPUs (Intel Xeon).", "r²SCAN single point with band energies (9 atoms, 96 k-points, bands at 156 k-points): 19 s on 16 vCPUs (Intel Xeon).", "r²SCAN single point with band energies, 5 runs (9 atoms, 96 k-points): from 17 s (bands at 55 k-points) to 32 s (bands at 44 k-points) on 4 vCPUs (Intel Xeon), summing to 2.0 min.", "r²SCAN+SOC single point with band energies (9 atoms, 60 k-points, with a search for the band edges over many further k-points): 8 s on 16 vCPUs (Intel Xeon).", "Together these used 17 vCPU-minutes."]}}